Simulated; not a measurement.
{"formula": "SiP2O7", "space_group": "P6_3/m", "property": "point defect", "of": {"defect": "B on Si's site"}, "method": {"name": "HSE06 supercell at one k-point, with the atoms held where r²SCAN left them after a search in PBEsol, and corrected for its size", "program": "VASP 6.6.1, with our DFT code for the band gap and the permittivities, and pydefect 0.10.1 for the correction"}, "notes": ["Charges from +1 to −1 were calculated, in a supercell of 80 atoms whose images lie 9.4 Å apart. There, at one mean-value k-point, away from Γ, VASP relaxed twelve defect structures with PBEsol, and then, with r²SCAN, the best at each charge that the defect held. A relaxation stops, often at its first step in the second functional, once it is predicted to gain under 4 meV more in the first or 8 meV in the second, and that gain is counted. One that runs out of steps may have up to 50 meV left. The size correction (after Kumagai and Oba) uses a static permittivity of 5.6 to 6.1 by axis.", "Each charge's spin was chosen at a k-point that splits degenerate levels, and in PBEsol unless another came close there, so a higher one may be the true one. Only the nearest neighbours are listed, so longer bonds may be left out.", "The remaining notes are on the crystal's structure and ground state.", "A real form can lie above another if it is made at high pressure or temperature. DFT can also misrank two forms, as r²SCAN puts rutile above anatase, and hcp Co above bcc.", "The gap in r²SCAN is typically 20 to 30% too narrow, by our tests."], "caution": "Some of these results are doubtful; see the notes after them.", "structure": {"cell": {"a": 4.718, "c": 12.032}, "sites": [["Si", "2b", 0, 0, 0], ["P", "4f", "1/3", "2/3", 0.12], ["O", "2c", "1/3", "2/3", 0.25], ["O", "12i", 0.0637, 0.3298, 0.086]], "relaxed_in": "r²SCAN", "starting_structure": "a measured one from the Crystallography Open Database"}, "values": {"host_band_gap_eV": 8.19, "stable_charges": null, "transition_levels": [{"charges": "+1/0", "above_valence_band_eV": null, "below_conduction_band_eV": null}, {"charges": "0/-1", "above_valence_band_eV": 1.98, "below_conduction_band_eV": 6.2}]}, "ground_state": {"method": "r²SCAN", "program": "our DFT code", "energy_above_hull_meV_per_atom": 6, "magnetic_order": "none"}, "notes_on_the_results": {"notes": ["VASP then ran HSE06 on three of the defect's structures and on the perfect cell, with the atoms held. Those are the states that were stable in r²SCAN or might become so, and the hybrid hasn't tested any other charge. The valence-band top is the perfect cell's highest level, moved by r²SCAN's step from its k-point to the true top, and the gap of 8.2 eV is HSE06's by our DFT code.", "The study in r²SCAN has these doubts. At a charge of +1, but for the move of the valence-band top to HSE06's, holes are bound hardly more deeply than in the perfect crystal, if at all, and may lie on the host. So that charge isn't counted. Whether a charge more positive than 0 is stable isn't known, since that turns on an energy that this method can't give. The hybrid ran only on its structures, so a level beside a charge of +1 isn't settled here either.", "As the Fermi level rises through the gap, the defect's charge seems to go from +1 to 0, then −1. (+1/0) isn't settled, and came out 1.35 eV above the valence-band top and 6.84 eV below the conduction-band bottom. (0/−1) lies 1.98 eV above the valence-band top and 6.20 eV below the conduction-band bottom.", "Counting from the valence-band top, the study from r²SCAN's energies, in the same gap, has (+1/0) at 1.43 eV; (0/−1) at 2.32 eV. Not all of that study's levels are settled.", "At a charge of −1, it has 3 O at 1.39 Å, where Si had 6 O at 1.77 Å (of which 3 O are now 2.47 to 2.62 Å away), and lies 0.9 Å off the site. At a charge of 0, with one unpaired electron and 53% of the atoms' spin on one O, it has 3 O at 1.38 Å, where Si had 6 O at 1.77 Å (of which 3 O are now 2.63 to 2.82 Å away), and lies 1.3 Å off the site. At a charge of +1, with two unpaired electrons and 81% of the atoms' spin on three O, it has 3 O at 1.38 Å, where Si had 6 O at 1.77 Å (of which 3 O are now 2.68 to 2.86 Å away), and lies 1.3 Å off the site.", "At a charge of 0, HSE06 leaves a force of 1.4 eV/Å, net of any in the perfect cell, on an atom, so that state might gain up to some tenths of an eV by relaxing.", "HSE06 often makes so wide a gap too narrow, by a few tenths of an eV or, in the widest, by over 2 eV, so levels may lie further from one edge or both than is given, and one just inside the true gap may be missed.", "The remaining notes are on the crystal's structure and ground state.", "The crystal's relaxation began in space group P6_3 with 20 atoms in the primitive cell, and ended within 0.03 Å of the higher symmetry of space group P6_3/m.", "The crystal lies 6 meV per atom above another structure of this formula, a measured one (COD 8103663) in space group P2_1/c."], "on_the_method": {"known_error": "Only two deep acceptors' levels were checked, which were 0.06 and 0.13 eV deeper than measured."}}, "run_times": {"this_property": ["Our DFT code, r²SCAN single point (20 atoms, 50 k-points): 8 s on 4 vCPUs (AMD EPYC).", "Our DFT code, HSE06 single point with band energies (20 atoms, 32 k-points, bands at 1 k-point): 27 s on 16 vCPUs (AMD EPYC).", "Our DFT code, r²SCAN single point with band energies (20 atoms, 108 k-points, bands at 4 k-points): 10 s on 4 vCPUs (AMD EPYC).", "Our DFT code, r²SCAN DFPT Γ-point phonons, permittivity and Born charges with their ground state (20 atoms, 50 k-points, further k-points of its own for the field's response): 24 s on 16 vCPUs (AMD EPYC).", "pydefect, finite-size charge corrections, 12 runs: 2 to 3 s each on 4 vCPUs, summing to 25 s.", "Its runs, timed or not, include those on the perfect crystal, and the semilocal search for the defect's structures."]}}